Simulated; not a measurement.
{"formula": "Y3Mg2Sb3O14", "space_group": "R-3m", "property": "Mössbauer parameters", "of": {"nucleus": "121Sb"}, "method": {"name": "r²SCAN", "program": "dft", "known_error": "In our tests its isomer shifts missed 16 measured ones by 0.5 mm/s on average, and its quadrupole couplings missed 83 measured ones of various elements, three of them Sb's, by 10% in the median."}, "notes": ["The parameters are for atoms at rest. Velocities are for the γ ray of 37.13 keV. The coupling is eQVzz, for the ground level's tabulated quadrupole moment Q of −543 mb (Stone, IAEA, INDC(NDS)-0833, 2021).", "The isomer shift is against InSb, from the density at the nucleus by a straight line that is fitted to the measured shifts of 16 sites. In our tests that line put InSb itself at +0.47 mm/s, and not at zero. How well it ranks similar crystals hasn't been tested.", "Spin–orbit coupling is left out, which can move the gradients at and beside Sb. In our tests it moved some heavy elements' by next to nothing, and Bi's in Bi₂Se₃ by over half.", "The remaining notes are on the crystal's structure and ground state.", "The gap in r²SCAN is typically 20 to 30% too narrow, by our tests."], "structure": {"cell": {"a": 7.315, "c": 17.252}, "sites": [["Y", "9d", 0.5, 0, 0.5], ["Mg", "3a", 0, 0, 0], ["Mg", "3b", 0, 0, 0.5], ["Sb", "9e", 0.5, 0, 0], ["O", "6c", 0, 0, 0.1168], ["O", "18h", 0.136, 0.864, 0.6891], ["O", "18h", 0.146, 0.854, 0.4444]], "relaxed_in": "r²SCAN", "starting_structure": "a guess, made by putting other elements into another crystal's structure, and relaxing or resizing it with learned potentials"}, "values": {"sites": {"Sb": {"isomer_shift_mm_per_s": 8.28, "quadrupole_coupling_mm_per_s": 6.75, "Vzz_1e21_V_per_m2": -15.4, "asymmetry": 0.29, "Vzz_axis": "along c (towards a neighbouring O)"}}}, "ground_state": {"method": "r²SCAN", "program": "dft", "energy_above_hull_meV_per_atom": 0, "magnetic_order": "none"}, "notes_on_the_results": {"notes": ["By Löwdin's projections, Sb's valence shell holds 0.97 s and 1.78 p electrons, of which the p orbital along the axis of Vzz holds 0.60 electrons, and the two across it 0.59 each on average. These counts move charge from anions to cations, so they compare only between sites with like neighbours, and to about 0.03 electron. In our tests an imbalance of under 0.2 electron followed the gradient poorly. In a few test crystals an s electron was worth about −19 mm/s of shift, and a p electron +1."]}, "run_times": {"this_property": ["r²SCAN single point with electric field gradients (22 atoms, 175 k-points): 15 s on 4 vCPUs (AMD EPYC).", "r²SCAN single point (22 atoms, 175 k-points): 17 s on 4 vCPUs (AMD EPYC).", "Together these used 2.1 vCPU-minutes."]}}